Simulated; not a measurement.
{"fragment": "SiH4", "formula": "SiH4", "covered_by": "N(CH3)2*, 4 in the cell, or 3.6 a nm²", "face": "Mo(321)", "about": "Part of a network of reactions for the thermal atomic layer deposition of Mo on itself. The slab was cut from the crystal at rev-vdW-DF2's lattice (a = 3.149 Å), and is 8.2 Å thick, with its lowest 45% of atoms held. It has narrow (110) terraces, between close-packed steps. In rev-vdW-DF2's tests of this slab with Cl, CO and an adatom, a finer k-mesh than the energies' moved an energy of adsorption by up to 0.02 eV (0.9%), a wider cell (where the site was the same) by 0.010 eV (0.5%), and more held layers by 0.007 eV (0.4%), where the percentages are of those energies' mean size.", "method": "Plane-wave PAW DFT in our DFT code. rev-vdW-DF2 made the structures and vibrations, from starts that learned potentials proposed, and r²SCAN+rVV10, optB88-vdW and RPBE are single points on those structures. optB88-vdW is close kin to rev-vdW-DF2, so their agreement shows little. RPBE has no dispersion, so it binds large fragments too weakly, to the slab and to each other. A star marks what is adsorbed. Energies are electronic, with no zero-point energy unless they say so. PET-MAD ran with D3 dispersion. The slab is Mo66, with its lowest 30 atoms held, in a cell of 1.11 nm² by 27.5 Å, with a dipole correction. Its k-mesh is 2×2 shifted for structures and 3×3 for energies, which are extrapolated from a Gaussian smearing of 0.2 eV. Each energy had a search for lower electronic states. rev-vdW-DF2's also tested for a magnet, and the other methods have spin only where it found one. In a bond or a structure the slab's atoms are marked (s) and the layer's (l), and z is from the slab's highest atom under the layer alone. Atoms count as bonded within 1.22 times the sum of their covalent radii plus 0.1 Å, and hollows of different stacking aren't told apart. Wavenumbers are with the slab held still, so by the reduced mass the stretch of a bond to one of its atoms is too low, by up to about half where that atom is much the lighter. The layer is held still too, so the stretch of a heavy atom's bond to one of its light atoms can be several times too low. The layer's copies are spectators, and whatever the equation names is added to them. Every structure has that same count, which stay whole on the slab but are arranged anew, and its energy is taken against the layer alone, as its own search arranged it, which needn't be the lowest way. What is added can squeeze the spectators into the rest of a small cell, which can cost more than on a wide face at this coverage. Only a metal atom that is added, bare or in a complex, may bond to spectators, and not if one of its ligands is their like. Any other bond to one counts as another species, and so as another step. Whether such a layer would form, or last at a process's temperature, isn't tested here.", "the_layer_alone_in_rev-vdW-DF2": {"copies_by_their_bonds": {"N to 2 Mo": 4}}, "known_errors": ["Against 9 binding energies of H, O and small molecules on Ru, Rh and Ir, derived from measurements, the mean absolute error was 0.33 eV (29% of the mean size) in rev-vdW-DF2, 0.49 (43%) in r²SCAN+rVV10, 0.33 (29%) in optB88-vdW and 0.29 (25%) in RPBE. In rev-vdW-DF2, all of them were too strong. RPBE's error is mostly that of NH₃ and two alkanes, which it binds too weakly or not at all. In rev-vdW-DF2, 7 differences between them of over 0.2 eV (0.61 on average) were 25% off, and 100% had the right sign. So rev-vdW-DF2 missed our pass mark (0.2 eV and 25%, with differences under 50% off and 85% right in sign). Trends between faces are barely tested. No measured case had a halogen, a precursor or a large ligand, or was on Mo or a compound.", "That check is of clean faces. Among spectators only two values were checked, water's binding among O on Ru and CO's barrier to burning among O on Rh (with 0.44 of a layer, against the measured 0.5), and the mean absolute error was 0.18 eV (20% of the mean size) in rev-vdW-DF2, 0.33 (37%) in r²SCAN+rVV10, 0.18 (21%) in optB88-vdW and 0.27 (30%) in RPBE. These are too few for a pass.", "A lower arrangement may exist. A fragment that is no step's reactant has seldom had such a start.", "Of 161 random states and tops on covered faces, a search twice as long from another seed found one lower by over 0.1 eV for 29 (18%), by 1.12 eV at most, and only a higher one for 25. It found one for 1 of the 2 that had none.", "In 14 random cases with no spin in the narrower cells, VASP's r²SCAN+rVV10 gave the saddles' heights over their two ends within 0.008 eV of this program's on average (1.0% of their mean size), and 0.04 eV at worst."], "search": "The learned potential PET-MAD relaxed 56 starts, and then 48 changes to the lowest. The starts brought the free molecule down onto the layer or into a hole in it, or took its poses from the clean face, so a lower form may lie behind a barrier. Some were set aside, as it broke up (33 starts). Another learned potential relaxed the lowest again. DFT relaxed 3 of the proposed structures.", "reaction": "SiH4(g) → SiH4*", "its_energy_eV": {"covered": {"rev-vdW-DF2": -0.18, "r²SCAN+rVV10": -0.21, "optB88-vdW": -0.26, "RPBE": 0.17, "range": "0.43 eV, 210% of their mean size (0.08 eV without RPBE)", "signs": "differ, but only by RPBE's"}}, "entrance": "PET-MAD pressed the molecule through the layer onto the slab and lifted it off in several ways, and DFT relaxed only the highest point of the lowest one or two, with the height of its centre held and springs that keep its bonds from stretching far, which can raise it. A point whose layer then moved by over 0.8 Å is passed over, so the easiest way in may be lower. It lay 6.0 Å from the slab, and at -0.11 eV against the free molecule in rev-vdW-DF2. So no clear barrier over the gas was seen, but the potential may hide one further in.", "in_rev-vdW-DF2": {"bonded": "it lies clear of the slab", "bonds_to_the_slab_Å": "none, and the nearest contact is 4.37 Å", "own_bonds_Å": {"Si1–H2": 1.49, "Si1–H3": 1.49, "Si1–H4": 1.49, "Si1–H5": 1.49}, "bader_charge_e": -0.0, "bader_charges_e": {"Si1": 2.62, "H2": -0.65, "H3": -0.65, "H4": -0.66, "H5": -0.66}, "work_function_eV": {"the_layer_alone": 3.26, "with_it": 3.33}, "wavenumbers_cm-1": "35 44 64 111 129 205 880 885 887 947 951 2162 2170 2172 2182", "to_the_nearest_spectators_Å": ["Si1–H(l) 3.02", "Si1–H(l) 3.13", "Si1–H(l) 3.28"], "structure_Å": "Si1 0.00 0.00 4.60; H2 0.37 -0.25 3.18; H3 -1.15 0.94 4.67; H4 1.16 0.60 5.32; H5 -0.38 -1.29 5.25; H(l) -1.94 -1.41 2.76; H(l) 0.60 2.58 2.93; H(l) 2.69 0.93 2.98"}, "notes": ["On the clean face it relaxed to SiH2* + 2 H*."], "doubts": ["Some of these results are doubtful; see the notes after them."], "notes_on_the_results": {"doubts": ["In rev-vdW-DF2 2 of 3 starts of SiH4* didn't stay as they were. The lowest of those became SiH3* + H*, 1.34 eV below the given state, which may be short-lived.", "On PET-MAD 33 of 56 starts of SiH4* broke up, so it may split where it reaches the slab, as most of those starts put it in a ready hole in the layer. Its state is only the lowest that stayed whole."]}, "run_times": ["a search for a fragment's layers with the learned potential PET-MAD (156 atoms): 4,475 s on 16 vCPUs (AMD EPYC).", "anneals by molecular dynamics, and relaxations with a learned potential, and not DFT (102 atoms): 119 s on one shared H100.", "relaxations with a learned potential, and not DFT, 2 runs (102 to 107 atoms): 1 to 2 s each on one shared H100.", "rev-vdW-DF2 relaxation of a slab in our DFT code, 7 runs (102 to 107 atoms): 130 to 536 s each on 16 vCPUs (AMD EPYC, Intel Xeon).", "rev-vdW-DF2 single point on a slab in our DFT code, with a search for lower electronic states, 7 runs (102 to 107 atoms): 36 to 1,068 s each on 16 vCPUs (AMD EPYC, Intel Xeon).", "a search for a fragment's poses with the learned potential PET-MAD (71 atoms): 229 s on 16 vCPUs (AMD EPYC).", "a search for a fragment's poses among spectators with the learned potential PET-MAD (107 atoms): 1,216 s on 16 vCPUs (AMD EPYC).", "r²SCAN+rVV10 single point on a slab in our DFT code, with a search for lower electronic states, 4 runs (102 to 107 atoms): 191 to 270 s each on 16 vCPUs (AMD EPYC).", "optB88-vdW single point on a slab in our DFT code, with a search for lower electronic states, 4 runs (102 to 107 atoms): 60 to 101 s each on 16 vCPUs (AMD EPYC, Intel Xeon).", "RPBE single point on a slab in our DFT code, with a search for lower electronic states, 4 runs (102 to 107 atoms): 51 to 141 s each on 16 vCPUs (AMD EPYC, Intel Xeon).", "rev-vdW-DF2 force constants of an adsorbate by finite differences in our DFT code (107 atoms): 488 s on 16 vCPUs (AMD EPYC).", "rev-vdW-DF2 relaxation with a molecule's height held in our DFT code, with the learned potential PET-MAD choosing the steps, 2 runs (107 atoms): 104 to 142 s each on 16 vCPUs (AMD EPYC, Intel Xeon)."]}